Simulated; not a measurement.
{"formula": "Sc4Co2Ni", "space_group": "R-3m", "property": "electric field gradients and quadrupole couplings", "method": {"name": "r²SCAN", "program": "our DFT code", "known_error": "In our tests on 74 crystals, none a known magnet or with a U, 83 quadrupole couplings lay typically 10% from the measured ones, but small ones can be far off, and in four salts with nearly degenerate d orbitals Fe's Mössbauer splittings were mostly 1.6 to 3 times too large."}, "notes": ["The gradients are for atoms at rest. Vzz is the tensor's principal value of largest size. A coupling is the size of eQVzz/h, for the isotope's tabulated quadrupole moment Q (Stone, IAEA, INDC(NDS)-0833, 2021). A site's number counts its element's sites in the structure's order.", "The gradient at Ni is less sure than the known error says. In our repeats of gradients over 0.3 × 10²¹ V/m² that passed our other checks, our DFT code's and VASP's sizes differed by over a quarter at 17 of 48 sites of Ni and 12 of 44 of Ir, against 4% of all others.", "The gradients are those of the magnetic state, whose order, uneven filling of the orbitals or slight distortion can give a site a gradient or an asymmetry that the structure's symmetry forbids. Where it makes a site's atoms differ, the largest is given. An NQR line leaves out the hyperfine field of that order, which would split it.", "The remaining notes are on the crystal's structure and ground state.", "r²SCAN puts the magnetic metals Cr, Fe and Co too low in energy beside many of their compounds, so one that has been made can seem unstable, most of all where that element is among its competing phases."], "caution": "Some of these results are doubtful; see the notes after them.", "values": {"sites": {"Sc1": {"Vzz_1e21_V_per_m2": -2.32, "asymmetry": 0.12, "Vzz_axis": "along c (along its bonds to Co and Ni)", "isotope": "45Sc", "quadrupole_coupling_size_MHz": 12.4, "highest_NQR_line_MHz": 2.64}, "Sc2": {"Vzz_1e21_V_per_m2": 1.95, "asymmetry": 0.12, "Vzz_axis": "towards a neighbouring Co", "isotope": "45Sc", "quadrupole_coupling_size_MHz": 10.4, "highest_NQR_line_MHz": 2.22}, "Co": {"Vzz_1e21_V_per_m2": -0.36, "asymmetry": 0.09, "isotope": "59Co", "quadrupole_coupling_size_MHz": 3.67, "highest_NQR_line_MHz": 0.785}, "Ni": {"Vzz_1e21_V_per_m2": -0.99, "asymmetry": 0.33, "isotope": "61Ni", "quadrupole_coupling_size_MHz": 3.9, "highest_NQR_line_MHz": 1.98}}}, "structure": {"cell": {"a": 4.393, "c": 21.44}, "sites": [["Sc", "6c", 0, 0, 0.1271], ["Sc", "6c", 0, 0, 0.3785], ["Co", "6c", 0, 0, 0.2541], ["Ni", "3a", 0, 0, 0]], "relaxed_in": "r²SCAN", "starting_structure": "a calculated one from the Alexandria database"}, "ground_state": {"method": "r²SCAN", "program": "our DFT code", "energy_above_hull_meV_per_atom": 94, "magnetic_order": "antiferromagnetic"}, "notes_on_the_results": {"notes": ["At Co and Ni, a coarser mesh of k-points may change the gradient by up to a quarter, or by 0.04 × 10²¹ V/m² where it is small.", "The remaining notes are on the crystal's structure and ground state.", "Only some starts reach its moments, and DFT often gives such a metal moments that the real one lacks, so this one's may not be real."]}, "run_times": {"this_property": ["Our DFT code, r²SCAN single point with electric field gradients, 2 runs (14 atoms, spin-polarised): 63 s (384 k-points) and 1.9 min (864 k-points) on 16 vCPUs (AMD EPYC)."]}}